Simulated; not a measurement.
{"formula": "NpOS", "space_group": "P4/nmm", "property": "relaxed structure and formation energy", "method": {"name": "r²SCAN", "program": "dft", "known_error": "On compounds of Pa to Cm in our tests, with or without rVV10, it missed over 50 measured formation enthalpies by 0.07 to 0.08 eV per atom and 147 volumes by 2.2% on average."}, "notes": ["A learned potential took the relaxation's first steps, and DFT finished it. No distortion of lower symmetry was looked for, except any that an order of spins or orbitals brings, so the crystal may be unstable against one.", "The values with spin–orbit coupling rest on a further run, with no atom moved and the spins started along c. All the others leave it out. With Pa to Cm we haven't tested the coupling's effect on the formation energy, which can differ much between functionals.", "The hull is built from a list of measured and predicted phases of these elements, in the same method. Most of those were relaxed by a learned potential and then loosely by DFT, which in a few left the potential's cell as it was.", "In our tests the cohesive energies of Th to Cm missed by up to 1 eV per atom.", "Our list of phases has no other structure of this formula, so none was compared.", "A partly filled 5f shell has several states in r²SCAN, and a calculation can end in one that is up to 0.1 eV per atom above the lowest, with another gap and another ranking of the magnetic orders.", "The moments on neptunium are the spins alone, without the orbital moment, which opposes the spin and is usually as large or larger. The real moments on neptunium, and their order, may be quite different, or they may vanish.", "Neptunium has no stable isotope, so this crystal is radioactive.", "Without a U, r²SCAN can turn an insulating oxide or halide with moments into a metal.", "r²SCAN can give a metal moments that are too large, or that the real one lacks, and can choose the wrong order."], "caution": "Some of these results are doubtful; see the notes after them.", "structure": {"origin_choice": 2, "cell": {"a": 3.821, "c": 6.723}, "sites": [["Np", "2c", 0.25, 0.25, 0.1966], ["O", "2a", 0.75, 0.25, 0], ["S", "2c", 0.25, 0.25, 0.6347]], "relaxed_in": "r²SCAN", "before_relaxation": {"source": "a measured one from the Crystallography Open Database", "space_group": "P4/nmm", "origin_choice": 2, "cell": {"a": 3.809, "c": 6.649}, "sites": [["Np", "2c", 0.25, 0.25, 0.2005], ["O", "2a", 0.75, 0.25, 0], ["S", "2c", 0.25, 0.25, 0.635]]}}, "values": {"formation_energy_eV_per_atom": -2.847, "energy_above_hull_meV_per_atom": 0, "cohesive_energy_eV_per_atom": 6.23, "band_gap_eV": 0.0, "states_at_fermi_level_per_eV_per_atom": 0.05, "unenhanced_sommerfeld_coefficient_mJ_per_K2_per_mol_of_atoms": 0.11, "density_g_per_cm3": 9.65, "volume_Å3_per_atom": 16.36, "magnetic_order": "ferromagnetic", "kind_of_order_is_decided_in_this_method": true, "net_moment_μB_per_formula_unit": 3.0, "formation_energy_with_spin_orbit_eV_per_atom": -2.838, "band_gap_with_spin_orbit_eV": 0.0, "states_at_fermi_level_with_spin_orbit_per_eV_per_atom": 0.05, "dimensions_of_bonding": 3, "is_polar": false, "nearest_neighbours_Å": {"Np–O": 2.32, "Np–S": 2.93}, "neighbours": {"Np": "4 O at 2.32 Å and 5 S (4 at 2.93 and 1 at 2.95 Å) [1 more S at 3.78 Å]", "O": "4 Np at 2.32 Å", "S": "5 Np (4 at 2.93 and 1 at 2.95 Å)"}, "shortest_distances_of_other_pairs_Å": {"Np–Np": 3.78}, "lowest_mixture_of_other_formulas": [{"formula": "NpO2", "space_group": "Fm-3m", "share_of_atoms": 0.5, "formation_energy_eV_per_atom": -3.689, "structure_is_from": "the Materials Project"}, {"formula": "Np3S5", "space_group": "Pnma", "share_of_atoms": 0.333, "formation_energy_eV_per_atom": -2.105, "structure_is_from": "the Materials Project"}, {"formula": "NpS3", "space_group": "P2_1/m", "share_of_atoms": 0.167, "formation_energy_eV_per_atom": -1.451, "structure_is_by_analogy": true}], "energy_above_that_mixture_meV_per_atom": -59}, "measured": ["Measured at 100 K: a = 3.809 Å and c = 6.649 Å (Jin et al., Journal of Solid State Chemistry, 2009; COD 1563679). The relaxed volume is 1.8% larger. In the measured cell, the relaxed fractional coordinates put every atom within 0.03 Å of its measured place.", "Measured: density 9.71 g/cm³ (tetragonal).", "Measured: volume 16.23 Å³/atom (diffraction)."], "notes_on_the_results": {"notes": ["The states at the Fermi level are averaged over about 0.1 eV. Its bands overlap so little that this average may be what gives it most of them, so they and the Sommerfeld coefficient are only rough.", "The formation energy is relative to α-Np, O₂ molecules and orthorhombic S₈.", "The relaxed crystal is itself among the listed phases, one from the Materials Project, and the Materials Project or the COD lists a sample in its space group.", "A distortion to a lower symmetry strains the crystal by up to 0.2% and shifts atoms by up to 0.02 Å, which is averaged out in the structure that is given.", "It has no gap, as the valence and conduction bands overlap, by at least 0.09 eV. r²SCAN puts the filled 5f levels of neptunium too high and the empty ones too low, which can close a gap, and then makes its magnetic order unreliable.", "With spin–orbit coupling it has no gap, as the valence and conduction bands, of both spins together, touch. Without it there is none, as they overlap by at least 0.09 eV."]}, "run_times": {"relaxation_and_ground_state": ["r²SCAN single point, 25 runs: from 11 s (6 atoms, 384 k-points, light settings) to 47 s (6 atoms, 968 k-points, spin-polarised) on 4 vCPUs (AMD EPYC), summing to 11 min.", "r²SCAN single point, 6 runs (12 atoms, spin-polarised): from 14 s (192 k-points, light settings) to 25 s (256 k-points) on 16 vCPUs, summing to 1.7 min.", "r²SCAN relaxation, 4 runs (spin-polarised): from 29 s (6 atoms, 384 k-points, 7 steps) to 60 s (12 atoms, 120 k-points, 7 steps) on 16 vCPUs (AMD EPYC), summing to 2.6 min.", "r²SCAN relaxation (6 atoms, 192 k-points, spin-polarised, 9 steps): 91 s on 4 vCPUs (AMD EPYC).", "r²SCAN single point with band energies, 3 runs (6 atoms, 392 k-points, spin-polarised): from 23 s (bands at 239 k-points) to 25 s (bands at 586 k-points) on 16 vCPUs (AMD EPYC), summing to 73 s.", "r²SCAN single point with band energies, 3 runs (6 atoms, 392 k-points, spin-polarised): from 28 s (bands at 4 k-points) to 35 s (bands at 17 k-points) on 4 vCPUs (AMD EPYC), summing to 94 s.", "r²SCAN single point with density of states (6 atoms, 216 k-points, 1,728-point k-mesh for the density of states, spin-polarised): 15 s on 16 vCPUs (AMD EPYC).", "r²SCAN+SOC single point with density of states (6 atoms, 216 k-points, 1,728-point k-mesh for the density of states): 51 s on 16 vCPUs (AMD EPYC).", "r²SCAN+SOC single point with band energies (6 atoms, 216 k-points, bands at 19 k-points): 35 s on 16 vCPUs (AMD EPYC).", "Together these used 2.8 vCPU-hours."]}}